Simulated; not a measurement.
{"formula": "Ti3Ni2Ir", "space_group": "Cmmm", "property": "plasma frequency and Fermi velocity", "method": {"name": "r²SCAN", "program": "The DFT code and BoltzTraP2 26.3.1", "known_error": "In our tests on 28 metals, its plasma frequencies missed the measured ones by 13% in the median and were mostly too high, most of all in the magnets Fe and FeSn, at 1.7 and 2.6 times the measured."}, "notes": ["BoltzTraP2 interpolated the bands from 2404 irreducible k-points. The sums over the Fermi surface are at 300 K, without spin–orbit coupling. The plasma frequency is Drude's, unscreened. All electrons are taken to have one mean free path λ, which isn't calculated. Correlations that make electrons heavier are left out.", "These are the figures of the magnetic order that is given, and can change much with that order."], "caution": "The crystal's structure or ground state is in some doubt; see the notes after the results.", "structure": {"cell": {"a": 4.312, "b": 13.231, "c": 2.923}, "sites": [["Ti", "2a", 0, 0, 0], ["Ti", "4i", 0, 0.3245, 0], ["Ni", "4j", 0, 0.1491, 0.5], ["Ir", "2c", 0.5, 0, 0.5]], "relaxed_in": "r²SCAN", "starting_structure": "a calculated one from the Alexandria database"}, "values": {"plasma_frequency_eV": 3.16, "rms_fermi_velocity_1e5_m_per_s": 2.87, "resistivity_times_mean_free_path_1e-16_ohm_m2": 14.9, "lowest_plasma_frequency_eV": 2.29, "highest_plasma_frequency_eV": 4.25, "resistivity_times_mean_free_path_along_best_axis_1e-16_ohm_m2": 8.25, "resistivity_times_mean_free_path_along_worst_axis_1e-16_ohm_m2": 27.2}, "ground_state": {"method": "r²SCAN", "program": "dft", "energy_above_hull_meV_per_atom": 36, "magnetic_order": "antiferromagnetic", "kind_of_order_is_decided_in_this_method": false}, "notes_on_the_results": {"notes": ["The plasma frequency is 4.25 eV along c, 2.57 along a and 2.29 along b, with a root mean square of 3.16. On their own k-mesh, these sums have 0.64 states per eV and atom at the Fermi level.", "The resistivity times λ is 8.25 × 10⁻¹⁶ Ω m² along c, 23.2 along a and 27.2 along b, with a harmonic mean of 14.9.", "The remaining notes are on the crystal's structure and ground state.", "The magnetic order is undecided, since the lowest states are too close to rank with confidence. Only some starts reach its moments, and DFT often gives such a metal moments that the real one lacks, so this one's may not be real."]}, "run_times": {"this_property": ["r²SCAN single point with band energies, 12 runs (12 atoms, 528 k-points, spin-polarised): from 37 s (bands at 126 k-points) to 57 s (bands at 320 k-points) on 16 vCPUs (AMD EPYC), summing to 9.6 min.", "BoltzTraP2, band interpolation and Boltzmann transport, 4 runs (12 atoms, 18 bands): from 6 s (126 irreducible k-points) to 37 s (2,404 irreducible k-points) on 4 vCPUs (AMD EPYC), summing to 58 s.", "Together these used 2.6 vCPU-hours."]}}